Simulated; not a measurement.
{"material": "amorphous SiO₂/largely crystalline HfO₂ with an oxide layer of 75% Ge and 25% Pm", "family": "dipole layers between amorphous silica and largely crystalline hafnia", "design": {"dopant": "Ge", "codopant": "Pm", "share": 25}, "added_cations_1e14_per_cm2": {"Ge": 5.44, "Pm": 1.81}, "method": "Learned potentials made this structure. NEP89 quenched the two films, and PET-MAD relaxed them, and then, with every mass set to 25 u, melted the middle of the stack at 5000 K, held it at 3200 K for 4.5 ps, cooled it to 1400 K in 9 ps and then to 100 K, and relaxed it. r²SCAN in our DFT code at 500 eV (PAW, Γ point, dipole correction) then relaxed it for up to 12 steps, towards 0.12 eV/Å. Atoms tagged 0 stayed where the potentials put them, and those tagged 2 moved as one body. The undoped stacks' and crystalline oxides' values were calculated beforehand in our DFT code, with the same PAW files. A threshold shift is the vacuum step of a blank, which is the same stack with a layer of HfO₂, less this stack's. The learned potential is poor for open 4f shells, so it melted La in place of Pm, and only the DFT relaxation tells the two apart. There Pm is trivalent, with its 4f electrons held in the core, so their levels are left out of the gap.", "check_against_measurements": "This method missed its check: for six elements, differences between mean shifts were 0.32 V off, where 0.25 was allowed and predicting no change gives 0.44. That supports a large change's direction, and not its size. The other quantities are unchecked. No measured shift was compared for Ge. No measured shift was compared for Pm.", "limits": "There is no silicon channel, gate metal or fixed charge, and the layer was put at the interface by hand. The potentials have no explicit long-range electrostatics. PET-MAD's energies favour large dipoles more than r²SCAN's do, so it probably exaggerates differences between layers. The slab's free faces can set its gap. The melt's height is fixed by an assumed volume for each oxide, which the added thickness mostly repeats.", "note": "This is one small glass. Its step scatters from glass to glass by 0.6 to 1.2 V, depending on the layer, so only the mean of many is a prediction. A state's shares are as our DFT code divides it among the atoms, and another division would give other shares.", "caution": "Some of these results are doubtful; see the notes after them.", "zero_of_the_shifts": "The blank only adds HfO₂ to HfO₂, which should shift nothing, yet its vacuum step lies 0.26 ± 0.05 V from that of the stack with no layer, for an unknown cause. So the zero of these shifts is unsure by about that much, and those from the blank were mostly more negative than the measured ones. This layer's mean shift is negative from the blank and positive from the stack with no layer, so the calculation doesn't show which way it moves a threshold.", "threshold_shift_of_all_cells_V": {"mean": -0.128, "standard_error": 0.075, "cells": 126, "mean_from_the_stack_with_no_layer": 0.147}, "r2SCAN": {"vacuum_step_hafnia_less_silica_eV": -2.13, "slab_gap_eV": 3.561, "highest_filled_state_shares": {"O": 0.96, "Si": 0.03, "Hf": 0.0, "Ge": 0.0, "Pm": 0.01}, "lowest_empty_state_shares": {"O": 0.42, "Si": 0.0, "Hf": 0.54, "Ge": 0.04, "Pm": 0.0}, "threshold_shift_V": 0.49, "largest_force_left_eV_per_angstrom": 0.095, "dopants": {"Ge": {"effective_coordination_number": 3.97, "oxygen_bond_angstrom": 1.753, "share_of_its_oxygens_on_Si": 0.22, "share_of_its_oxygens_on_Hf": 0.74}, "Pm": {"effective_coordination_number": 3.91, "oxygen_bond_angstrom": 2.286, "share_of_its_oxygens_on_Si": 0.62, "share_of_its_oxygens_on_Hf": 0.38}}, "Si_O_Si_bridges": 43, "oxygens_on_one_Si": 10, "O_O_bonds": 0}, "HSE06_on_that_structure": {"vacuum_step_hafnia_less_silica_eV": -2.306, "slab_gap_eV": 4.59}, "structure_from_the_learned_potentials": {"cell_angstrom": [10.5, 10.5, 29.0], "elements": "O O Si O Si O Si O O O O Si O Si O O Si O O O O O O Si O O O O Si O O O Si Si Si O O Si O O Si O Si O O Si Si O O Si O Si Si O Si Si O O O O O O O O O O O Si O O Si Si O O Hf Hf O O O Hf Hf O O O O Hf Hf O Hf O Hf Hf O O O O O O O Hf Hf O O O O O O O O O Hf Hf O O O Hf Hf O O Hf O Hf O O O O Hf O Hf Hf O Hf Hf O O O O O Hf O Hf O O O O O O O O Ge O O O Ge O O Pm O Ge Ge O Ge Ge Pm O O O", "tags": "00001100111011010101000000110000100001011011001110101111010001100100101011122122111212212221211121221111211112211212122221222111222112221212122111111111111111111111111", "positions_angstrom": [[2.664, 7.051, 7.46], [5.564, 3.476, 7.931], [6.219, 0.589, 6.961], [2.446, 10.055, 8.871], [3.803, 3.063, 11.76], [5.691, 0.141, 10.322], [6.163, 3.412, 6.43], [1.375, 8.033, 5.427], [8.232, 10.423, 10.355], [6.776, 6.365, 9.938], [0.082, 0.43, 16.275], [8.824, 4.387, 7.248], [5.345, 5.913, 12.097], [6.807, 0.858, 14.018], [7.292, 1.156, 8.073], [0.832, 5.648, 10.71], [5.41, 6.345, 5.937], [4.202, 6.996, 9.865], [6.736, 7.254, 5.628], [0.254, 0.14, 9.935], [0.376, 8.959, 7.678], [8.032, 5.595, 7.928], [9.531, 3.603, 8.489], [0.558, 3.048, 8.511], [3.46, 4.846, 8.509], [6.916, 9.828, 6.226], [0.055, 8.454, 14.764], [7.085, 2.293, 10.403], [0.179, 8.973, 6.08], [4.008, 6.889, 5.243], [3.392, 2.081, 8.531], [5.607, 4.732, 5.613], [1.196, 4.211, 11.309], [7.649, 8.38, 6.418], [3.836, 6.4, 8.386], [9.908, 4.815, 6.108], [5.872, 1.86, 5.964], [9.625, 0.434, 11.044], [5.21, 6.528, 7.536], [1.06, 8.21, 10.189], [7.953, 2.678, 11.704], [7.77, 8.082, 8.029], [5.539, 6.877, 10.812], [9.357, 6.985, 9.688], [9.162, 8.438, 5.781], [3.307, 0.58, 7.909], [7.968, 6.79, 8.96], [10.061, 10.23, 12.42], [7.692, 4.258, 11.928], [0.934, 4.253, 6.002], [2.703, 4.26, 11.866], [4.21, 3.451, 8.795], [7.044, 0.845, 9.705], [6.325, 10.203, 12.984], [0.986, 9.429, 9.118], [5.398, 9.737, 11.67], [0.987, 2.714, 5.381], [4.572, 3.356, 10.356], [1.383, 4.032, 7.532], [1.86, 5.415, 5.369], [4.829, 0.07, 7.657], [1.079, 3.152, 10.048], [9.404, 2.026, 11.38], [2.594, 0.757, 6.454], [7.766, 3.491, 6.449], [3.072, 1.664, 11.969], [0.278, 0.039, 5.573], [2.464, 6.873, 5.84], [6.07, 8.288, 11.393], [0.528, 1.597, 7.762], [0.04, 7.051, 10.771], [1.073, 1.298, 6.232], [9.878, 7.005, 20.085], [7.117, 7.315, 15.882], [2.007, 5.114, 19.953], [2.502, 8.809, 23.336], [1.031, 8.812, 21.943], [2.398, 10.164, 15.635], [9.002, 8.82, 21.736], [2.503, 1.807, 23.336], [2.529, 8.858, 19.793], [1.605, 2.038, 14.46], [9.72, 2.001, 18.193], [1.356, 0.06, 23.757], [2.136, 7.026, 20.334], [2.502, 5.305, 23.334], [10.419, 3.558, 22.221], [7.992, 3.65, 19.653], [7.756, 5.311, 23.32], [3.8, 7.058, 23.706], [5.165, 7.06, 22.231], [4.087, 1.825, 19.58], [3.799, 0.058, 23.711], [5.174, 0.163, 20.136], [2.472, 0.512, 19.661], [9.355, 8.6, 17.3], [9.002, 1.81, 21.738], [1.839, 2.212, 17.407], [1.034, 5.308, 21.938], [5.163, 0.059, 22.233], [2.287, 5.489, 16.763], [10.18, 0.352, 20.112], [4.566, 1.719, 17.672], [7.568, 7.768, 18.853], [3.748, 8.813, 21.75], [6.049, 9.742, 17.3], [3.505, 5.289, 18.557], [5.146, 3.657, 20.062], [2.531, 3.109, 19.825], [6.278, 8.811, 21.937], [5.166, 3.558, 22.23], [9.396, 8.915, 19.452], [0.119, 3.64, 20.162], [6.28, 1.808, 21.944], [6.151, 5.154, 17.843], [10.421, 7.06, 22.219], [0.831, 8.876, 16.476], [9.053, 7.063, 23.689], [6.61, 0.057, 23.755], [7.755, 8.811, 23.322], [9.006, 5.312, 21.736], [5.91, 5.674, 15.974], [1.355, 3.56, 23.757], [9.051, 0.062, 23.699], [3.752, 1.806, 21.75], [8.841, 5.709, 17.518], [5.91, 9.002, 19.137], [0.854, 9.045, 18.661], [7.757, 1.808, 23.326], [10.417, 0.062, 22.223], [3.8, 3.555, 23.706], [1.019, 1.867, 19.271], [8.35, 1.697, 19.609], [6.28, 5.311, 21.936], [6.611, 3.563, 23.752], [1.358, 7.057, 23.752], [5.368, 6.834, 20.071], [9.05, 3.561, 23.692], [9.333, 5.108, 19.364], [3.752, 5.306, 21.75], [8.989, 1.589, 16.259], [1.034, 1.811, 21.941], [6.612, 7.061, 23.75], [4.014, 8.64, 18.646], [0.282, 3.852, 12.627], [0.861, 5.191, 18.35], [1.293, 4.744, 15.239], [4.97, 3.285, 12.878], [7.391, 2.041, 13.099], [1.7, 1.207, 16.027], [6.666, 4.76, 14.447], [9.584, 3.026, 15.112], [4.034, 5.649, 15.785], [5.149, 5.277, 19.258], [7.732, 10.241, 19.527], [5.685, 1.247, 15.134], [2.056, 10.442, 12.901], [8.069, 0.316, 14.916], [5.856, 0.905, 16.87], [0.564, 3.52, 14.308], [9.938, 7.342, 12.203], [8.184, 7.286, 17.261], [6.175, 4.545, 12.804], [8.773, 8.575, 13.582], [7.336, 1.702, 17.474], [3.887, 9.534, 12.089], [1.965, 7.335, 16.675]]}, "structure_after_r2SCAN": {"cell_angstrom": [10.5, 10.5, 29.0], "elements": "O O Si O Si O Si O O O O Si O Si O O Si O O O O O O Si O O O O Si O O O Si Si Si O O Si O O Si O Si O O Si Si O O Si O Si Si O Si Si O O O O O O O O O O O Si O O Si Si O O Hf Hf O O O Hf Hf O O O O Hf Hf O Hf O Hf Hf O O O O O O O Hf Hf O O O O O O O O O Hf Hf O O O Hf Hf O O Hf O Hf O O O O Hf O Hf Hf O Hf Hf O O O O O Hf O Hf O O O O O O O O Ge O O O Ge O O Pm O Ge Ge O Ge Ge Pm O O O", "tags": "00001100111011010101000000110000100001011011001110101111010001100100101011122122111212212221211121221111211112211212122221222111222112221212122111111111111111111111111", "positions_angstrom": [[2.664, 7.051, 7.46], [5.564, 3.476, 7.931], [6.219, 0.589, 6.961], [2.446, 10.055, 8.871], [3.814, 3.169, 11.754], [5.712, 0.317, 10.408], [6.163, 3.412, 6.43], [1.375, 8.033, 5.427], [8.247, 10.583, 10.412], [6.71, 6.4, 9.906], [0.355, 0.947, 16.203], [8.824, 4.387, 7.248], [5.36, 6.07, 12.125], [7.018, 1.014, 13.884], [7.292, 1.156, 8.073], [0.898, 5.795, 10.592], [5.41, 6.345, 5.937], [4.154, 7.033, 9.857], [6.736, 7.254, 5.628], [0.221, 0.248, 9.808], [0.376, 8.959, 7.678], [8.032, 5.595, 7.928], [9.531, 3.603, 8.489], [0.558, 3.048, 8.511], [3.46, 4.846, 8.509], [6.916, 9.828, 6.226], [0.578, 9.133, 14.468], [7.126, 2.468, 10.26], [0.179, 8.973, 6.08], [4.008, 6.889, 5.243], [3.392, 2.081, 8.531], [5.607, 4.732, 5.613], [1.248, 4.362, 11.204], [7.649, 8.38, 6.418], [3.836, 6.4, 8.386], [9.908, 4.815, 6.108], [5.872, 1.86, 5.964], [9.682, 0.641, 10.952], [5.21, 6.528, 7.536], [0.985, 8.328, 10.206], [8.011, 2.88, 11.534], [7.77, 8.082, 8.029], [5.504, 6.974, 10.784], [9.279, 7.003, 9.77], [9.162, 8.438, 5.781], [3.307, 0.58, 7.909], [7.938, 6.79, 8.963], [10.204, 10.505, 12.329], [7.701, 4.44, 11.816], [0.934, 4.253, 6.002], [2.729, 4.389, 11.832], [4.21, 3.451, 8.795], [7.052, 0.959, 9.71], [6.621, 10.237, 12.951], [0.96, 9.493, 9.095], [5.495, 9.858, 11.734], [0.987, 2.714, 5.381], [4.592, 3.404, 10.351], [1.383, 4.032, 7.532], [1.86, 5.415, 5.369], [4.829, 0.07, 7.657], [1.137, 3.234, 10.016], [9.467, 2.243, 11.208], [2.594, 0.757, 6.454], [7.766, 3.491, 6.449], [3.058, 1.794, 11.952], [0.278, 0.039, 5.573], [2.464, 6.873, 5.84], [6.027, 8.406, 11.282], [0.528, 1.597, 7.762], [0.019, 7.136, 10.776], [1.073, 1.298, 6.232], [10.105, 7.56, 19.816], [7.473, 7.78, 15.481], [2.234, 5.698, 19.681], [2.736, 9.387, 23.072], [1.266, 9.39, 21.678], [2.694, 10.725, 15.536], [9.236, 9.398, 21.471], [2.738, 2.385, 23.071], [2.756, 9.432, 19.577], [1.734, 2.489, 14.304], [9.905, 2.568, 17.98], [1.59, 0.639, 23.492], [2.374, 7.602, 20.123], [2.737, 5.883, 23.069], [10.654, 4.137, 21.956], [8.204, 4.211, 19.401], [7.99, 5.889, 23.056], [4.035, 7.636, 23.442], [5.4, 7.638, 21.966], [4.283, 2.387, 19.317], [4.034, 0.636, 23.447], [5.421, 0.751, 19.874], [2.679, 1.087, 19.427], [9.637, 9.069, 16.978], [9.237, 2.388, 21.474], [2.088, 2.827, 17.225], [1.269, 5.886, 21.673], [5.398, 0.638, 21.969], [2.512, 5.965, 16.478], [10.402, 0.91, 19.856], [4.756, 2.174, 17.414], [7.816, 8.298, 18.541], [3.982, 9.392, 21.486], [6.299, 10.166, 17.099], [3.733, 5.848, 18.295], [5.38, 4.225, 19.781], [2.747, 3.686, 19.62], [6.512, 9.389, 21.673], [5.401, 4.137, 21.966], [9.625, 9.45, 19.176], [0.335, 4.221, 19.907], [6.514, 2.386, 21.679], [6.374, 5.795, 17.553], [10.655, 7.638, 21.955], [1.163, 9.401, 16.292], [9.287, 7.641, 23.424], [6.844, 0.636, 23.491], [7.989, 9.389, 23.058], [9.24, 5.89, 21.471], [6.13, 6.186, 15.659], [1.59, 4.138, 23.493], [9.285, 0.64, 23.434], [3.986, 2.384, 21.485], [9.08, 6.219, 17.235], [6.144, 9.505, 18.947], [1.082, 9.584, 18.444], [7.992, 2.387, 23.062], [10.652, 0.64, 21.959], [4.034, 4.133, 23.442], [1.212, 2.449, 19.056], [8.519, 2.247, 19.362], [6.514, 5.889, 21.672], [6.845, 4.141, 23.487], [1.592, 7.635, 23.487], [5.621, 7.399, 19.805], [9.285, 4.139, 23.427], [9.546, 5.656, 19.09], [3.986, 5.884, 21.486], [9.185, 1.996, 16.084], [1.268, 2.389, 21.677], [6.846, 7.64, 23.486], [4.233, 9.215, 18.434], [0.262, 4.122, 12.493], [1.091, 5.748, 18.089], [1.425, 5.219, 15.012], [4.989, 3.424, 12.864], [7.479, 2.194, 12.913], [1.944, 1.76, 15.886], [6.772, 4.927, 14.365], [9.703, 3.473, 14.988], [4.254, 6.139, 15.499], [5.382, 5.841, 18.978], [7.966, 10.752, 19.295], [5.872, 1.487, 14.929], [2.136, 10.615, 12.998], [8.317, 0.616, 14.801], [6.045, 1.317, 16.665], [0.672, 3.944, 14.156], [9.969, 7.435, 12.239], [8.423, 7.789, 16.956], [6.204, 4.667, 12.738], [9.111, 8.916, 13.555], [7.512, 2.158, 17.265], [4.044, 9.747, 12.354], [2.238, 7.82, 16.441]]}, "notes_on_the_results": {"known_limit": "Where our DFT code holds a lanthanide's 4f shell in the core, it uses pslibrary's PAW files with an added f projector. That projector was set by agreement with VASP, so a repeat in VASP isn't wholly independent. "}, "run_times": ["melt and quench of 2 cells with the learned potential PET-MAD, 64 runs (167 atoms): 2,065 to 4,726 s each on 4 vCPUs (AMD EPYC, Intel Xeon).", "r²SCAN relaxation in our DFT code, 127 runs (167 atoms): 105 to 1,175 s each on 16 vCPUs (AMD EPYC, Intel Xeon).", "HSE06 single point in our DFT code, 4 runs (167 atoms): 451 to 855 s each on 16 vCPUs (AMD EPYC)."]}